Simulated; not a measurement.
{"formula": "UN", "space_group": "Fm-3m", "property": "relaxed structure and ground state", "method": {"name": "AM05", "program": "VASP 6.6.1", "in_general": "The crystal is relaxed with density functional theory in VASP, a plane-wave PAW code, using AM05, a GGA functional, with spin. DFT starts from a learned potential's guess (PET-MAD or PET-OMat) where that lies near the starting structure, and from the starting structure too where the guess goes far. A few collinear magnetic orders are tried wherever a moment survives, and the relaxation keeps the starting symmetry unless such an order lowers it. All this is at 0 K, for perfectly ordered crystals, without zero-point energy, spin–orbit coupling, a Hubbard U or long-range dispersion forces. VASP gives the energies, forces and stresses, and our own optimiser moves the atoms and the cell, with the stress corrected for the finite cutoff.", "caveats": ["The moments on uranium are the spins alone, without the orbital moment, which opposes the spin and is usually as large or larger. The real moments on uranium, and their order, may be quite different, and in many such metals they vanish.", "Spin–orbit coupling, which is left out, splits the 5f bands of uranium, and DFT can miss strong correlation in them, so the real states at the Fermi level may be quite different.", "H₂ and N₂ may have been run in smaller boxes in this functional, which moves their energies by about 4 and 3 meV per atom."]}, "notes": ["The moments on uranium are the spins alone, without the orbital moment, which opposes the spin and is usually as large or larger. The real moments on uranium, and their order, may be quite different, and in many such metals they vanish.", "Uranium has no stable isotope, so this crystal is radioactive."], "caution": "Some of these results are doubtful; see the notes after them.", "structure": {"cell": {"a": 4.796}, "sites": [["U", "4a", 0, 0, 0], ["N", "4b", 0.5, 0.5, 0.5]], "relaxed_in": "AM05", "starting_structure": "a measured one from the Crystallography Open Database", "before_relaxation": {"space_group": "Fm-3m", "cell": {"a": 4.89}, "sites": [["U", "4a", 0, 0, 0], ["N", "4b", 0.5, 0.5, 0.5]]}}, "values": {"volume_Å3_per_atom": 13.79, "density_g_per_cm3": 15.18, "formation_energy_eV_per_atom": -1.261, "band_gap_eV": 0.0, "magnetic_order": "ferromagnetic", "net_spin_moment_μB_per_formula_unit": 0.95, "largest_atomic_spin_moment_μB": 0.78}, "measured": ["Measured at an unlisted temperature: a = 4.890 Å (Monatshefte für Chemie 110, 1109, 1979; COD 1537957). The relaxed volume is 5.7% smaller."], "notes_on_the_results": {"notes": ["Relaxed UN: space group Fm-3m, 2 atoms in the primitive cell, 13.79 Å³ per atom, 15.18 g/cm³", "Neighbours: U has 6 N at 2.40 Å and 12 U at 3.39 Å [UN₆ octahedron]. N has 6 U at 2.40 Å.", "Formation energy: −1.261 eV per atom, from α-U (space group Cmcm) and N₂ molecules.", "Magnetism: ferromagnetic, with a net moment of 0.95 μB per formula unit (μ₀M = 0.403 T). The pairs that N bridges at over 140° are U–N–U at 4.80 Å (180°). The moments within atomic spheres, whose radii are about 0.4 of each atom's shortest bond and so grow with it, are U 0.78, N −0.04 μB.", "This is the lowest state found from 15 collinear starts. On the structure relaxed from parallel spins, rougher runs with fewer k-points give the states these energies in meV per U, by the share of U–U pairs that are opposed: parallel, 0; 1/3 at 3.39 Å and 1/3 at 4.80 Å, +16.8; 1/4 at 3.39 Å and half at 4.80 Å, +19.6; 2/3 at 3.39 Å and none at 4.80 Å (0.6 μB on U), +27; half at 3.39 Å and all at 4.80 Å (0.6 μB on U), +35. With each relaxed and with the full k-points, the best other state of short period lies 24 meV per U higher. An order that turns over less often, as with two layers up and two down, or unevenly, as with one spin in four, lies closer to parallel spins, at +13.6 meV per U with the full k-points, but isn't counted as the best other state. The list leaves out further states, from +38 up.", "The fillings of the 5f orbitals in these states weren't compared, so some of the difference between them may not be a coupling of the spins. A test from parallel spins can end in the filling that they have here, and so can't rule that out.", "Band gap (AM05): none, so it is a metal. The density of states at the Fermi level, averaged over about 0.1 eV, is 2.15 per eV per atom. Its spin polarisation is 65%, in favour of the majority spin. Spin–orbit coupling, which is left out, splits the 5f bands of uranium, and DFT can miss strong correlation in them, so the real states at the Fermi level may be quite different."]}, "run_times": {"this_calculation": ["VASP, AM05 single point, 22 runs: from 8 s (2 atoms, 11×11×11 k-mesh, light settings) to 2.5 min (8 atoms, 1,024 k-points, spin-polarised) on 16 vCPUs, summing to 14 min.", "The learned potential PET-OMat, finite-difference Hessian to precondition DFT's relaxation, 5 runs: from 8 s (2 atoms) to 10 s (8 atoms) on 4 vCPUs (AMD EPYC), summing to 47 s.", "VASP, AM05 relaxation, 5 runs (spin-polarised): from 55 s (2 atoms, 16×16×16 k-mesh, 3 steps) to 6.3 min (8 atoms, 1,024 k-points, 3 steps) on 16 vCPUs (AMD EPYC), summing to 14 min.", "VASP, AM05 single point with band energies (2 atoms, 16×16×16 k-mesh, bands at 145 k-points, spin-polarised): 31 s on 16 vCPUs (AMD EPYC).", "Together these used 7.7 vCPU-hours."]}}